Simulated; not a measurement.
{"formula": "Li2ScNpO6", "space_group": "R3", "property": "band gap", "method": {"name": "HSE06, without phonons or spin–orbit coupling, but for the values that name the coupling", "program": "dft", "known_error": "In our three tests on gaps that end in an empty f level, HSE06 without spin–orbit coupling lay 0 to 1.1 eV above the measured optical gap."}, "notes": ["HSE06's band edges were sought on its k-mesh, at points where the ground state's bands lie at or near their edges, and where its own levels pointed to a narrower gap. So a place that symmetry doesn't fix is usually taken from those bands, and is only rough.", "The change that spin–orbit coupling makes to the gap is from HSE06 made self-consistent with it.", "Coordinates of k are in the reciprocal axes of the conventional cell."], "values": {"band_gap_eV": 2.92, "gap_type": "indirect, but nearly direct", "valence_top_at": "near k = (0.35, −0.05, 0.7)", "conduction_bottom_at": "zone-boundary point k = (0.5, 0, 0.5)", "least_direct_gap_eV": 2.94, "least_direct_gap_at": "near k = (0.35, −0.05, 0.7)", "band_gap_with_spin_orbit_eV": 2.62, "least_direct_gap_with_spin_orbit_eV": 2.63}, "structure": {"cell": {"a": 5.252, "c": 14.225}, "sites": [["Li", "3a", 0, 0, 0], ["Li", "3a", 0, 0, 0.4888], ["Sc", "3a", 0, 0, 0.2108], ["Np", "3a", 0, 0, 0.7072], ["O", "9b", 0.0334, 0.3383, 0.7832], ["O", "9b", 0.0374, 0.6829, 0.288]], "relaxed_in": "r²SCAN", "starting_structure": "a calculated one from the Alexandria database"}, "ground_state": {"method": "r²SCAN", "program": "dft", "energy_above_hull_meV_per_atom": 67, "band_gap_eV": 1.25, "band_gap_with_spin_orbit_eV": 1.02, "magnetic_order": "none"}, "notes_on_the_results": {"notes": ["At their nearest, the two edges' k-points lie 0.26 Å⁻¹ apart."]}, "run_times": {"this_property": ["HSE06 single point with band energies, 2 runs (10 atoms): 67 s (50 k-points, bands at 4 k-points) and 99 s (5×5×5 k-mesh, bands at 5 k-points) on 16 vCPUs (Intel Xeon).", "HSE06+SOC single point with band energies (10 atoms, 50 k-points, bands at 4 k-points): 3.2 min on 16 vCPUs (Intel Xeon).", "Together these used 96 vCPU-minutes."]}}